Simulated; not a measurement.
{"material": "CuAu(101) on MoSi₂(001) (molybdenum disilicide structure)", "family": "metal films on silicides and a germanide", "design": {"metal": "CuAu(101)", "substrate": "MoSi2(001)"}, "interface": "CuAu(101) on MoSi₂(001) (molybdenum disilicide structure)", "metal_structure": "L1₀", "model": "A clean film on a clean face, at 0 K. It is strained to a common cell with at least six of its atoms to a layer, and never to a smaller one or a multiple of that, even where the two lattices match, so it usually meets the face at many different sites. The work of adhesion is the work to part them, or twice the metal's surface energy if that is less. The contact angle follows from it by the Young–Dupré equation.", "method": "r²SCAN+rVV10 with PAW at 450 eV, in the DFT code. The learned potential PET-MAD searched for the face's reconstruction and the film's placing, and DFT relaxed the lowest that it found, with the ceramic's lower half held and the film's outer layers rigid. There is no dipole correction. Each material's crystal and surface energy, and an insulator's band edges, were calculated once beforehand, and aren't among this design's timed runs.", "check_against_measurements": {"summary": "No measurement of wetting was found for these crystals, so the values are unchecked. On insulating oxides and halides, the same method's changes were 0.73 J/m² off, against 0.84 for predicting none.", "properties": {}}, "warnings": ["The film is perfectly ordered, and none of its elements is let gather at a face. Its contact angle is only formal."], "work_of_adhesion_J_per_m2": 2.62, "work_to_part_J_per_m2": 2.62, "work_to_part_before_sides_relax_J_per_m2": 2.96, "work_to_part_by_PET_MAD_J_per_m2": 1.95, "given_back_as_sides_relax_J_per_m2": {"film": 0.29, "ceramic": 0.05}, "contact_angle_degrees": 30, "metal_surface_energy_J_per_m2": 1.41, "ceramic_surface_energy_mean_of_both_faces_J_per_m2": 2.74, "first_layer_above_highest_ceramic_atom_angstrom": 1.91, "first_layer_to_nearest_ceramic_atom": {"Au–Si": {"least_angstrom": 2.49, "mean_angstrom": 2.52, "film_atoms": 5, "film_atoms_near_the_least": 5, "near_means_within_angstrom": 0.35}, "Au–Mo": {"least_angstrom": 3.6, "mean_angstrom": 3.61, "film_atoms": 5, "film_atoms_near_the_least": 5, "near_means_within_angstrom": 0.35}, "Cu–Si": {"least_angstrom": 2.27, "mean_angstrom": 2.28, "film_atoms": 5, "film_atoms_near_the_least": 5, "near_means_within_angstrom": 0.35}, "Cu–Mo": {"least_angstrom": 3.15, "mean_angstrom": 3.19, "film_atoms": 5, "film_atoms_near_the_least": 5, "near_means_within_angstrom": 0.35}}, "in_the_top_angstrom_of_a_cell_of_the_bare_face": "1 Si", "area_angstrom2": 61.3, "film_principal_strains": [-0.0034, -0.0467], "angle_as_laid_between_film_shortest_in_plane_bond_and_face_shortest_repeat_degrees": 14.0, "k_mesh": [6, 2, 1], "crystals": ["MoSi₂ is indexed in I4/mmm, with a = 3.197 Å, c = 7.811 Å, as DFT relaxed it. It started from the Crystallography Open Database's entry 1010282, which PET-MAD relaxed first.", "CuAu is indexed in P4/mmm, with a = 2.845 Å, c = 3.533 Å, as DFT relaxed it. It started from the Crystallography Open Database's entry 9004223, which PET-MAD relaxed first."], "structure_relaxed_by_PET_MAD": {"cell_angstrom": [[3.197, 3.197, 0.0], [-9.59, 9.59, 0.0], [0.0, 0.0, 30.107]], "elements": ["Si", "Si", "Si", "Si", "Si", "Si", "Mo", "Mo", "Mo", "Mo", "Mo", "Mo", "Si", "Si", "Si", "Si", "Si", "Si", "Si", "Si", "Si", "Si", "Si", "Si", "Mo", "Mo", "Mo", "Mo", "Mo", "Mo", "Si", "Si", "Si", "Si", "Si", "Si", "Si", "Si", "Si", "Si", "Si", "Si", "Mo", "Mo", "Mo", "Mo", "Mo", "Mo", "Si", "Si", "Si", "Si", "Si", "Si", "Cu", "Cu", "Cu", "Cu", "Cu", "Au", "Au", "Au", "Au", "Au", "Cu", "Cu", "Cu", "Cu", "Cu", "Au", "Au", "Au", "Au", "Au", "Cu", "Cu", "Cu", "Cu", "Cu", "Au", "Au", "Au", "Au", "Au", "Cu", "Cu", "Cu", "Cu", "Cu", "Au", "Au", "Au", "Au", "Au"], "positions_angstrom": [[-4.795, 7.992, 5.5], [-7.992, 7.992, 5.5], [-1.598, 4.795, 5.5], [-4.795, 4.795, 5.5], [1.598, 1.599, 5.5], [-1.598, 1.599, 5.5], [-6.393, 6.394, 6.724], [-6.393, 9.59, 6.724], [-3.197, 3.197, 6.724], [-3.197, 6.394, 6.724], [0.0, 0.0, 6.724], [0.0, 3.197, 6.724], [-4.795, 7.992, 8.0], [-7.992, 7.992, 8.0], [-1.598, 4.795, 8.0], [-4.795, 4.795, 8.0], [1.599, 1.599, 8.0], [-1.598, 1.599, 8.0], [-6.393, 6.394, 9.302], [-6.393, 9.59, 9.302], [-3.196, 3.197, 9.302], [-3.196, 6.394, 9.302], [0.0, 0.0, 9.302], [0.0, 3.197, 9.302], [-4.795, 7.992, 10.603], [-7.992, 7.992, 10.603], [-1.598, 4.795, 10.603], [-4.795, 4.795, 10.603], [1.598, 1.598, 10.603], [-1.598, 1.598, 10.603], [-6.399, 6.394, 11.894], [-6.393, 9.592, 11.902], [-3.198, 3.196, 11.877], [-3.195, 6.399, 11.882], [-0.001, -0.004, 11.894], [0.004, 3.2, 11.882], [-4.812, 7.986, 13.196], [-7.983, 8.001, 13.207], [-1.605, 4.79, 13.166], [-4.788, 4.811, 13.167], [-7.998, 11.172, 13.196], [-1.582, 1.606, 13.166], [-6.404, 6.372, 14.492], [-6.385, 9.601, 14.522], [-3.203, 3.191, 14.438], [-3.174, 6.402, 14.456], [-9.612, 9.58, 14.492], [0.008, 3.221, 14.455], [-4.807, 7.871, 15.727], [-7.94, 8.042, 15.74], [-1.616, 4.774, 15.712], [-4.704, 4.798, 15.685], [-8.113, 11.178, 15.728], [-1.592, 1.688, 15.684], [-6.5, 11.287, 17.35], [-8.452, 13.043, 17.388], [-10.353, 15.228, 17.669], [-12.534, 17.128, 17.387], [-14.285, 19.072, 17.351], [-5.987, 13.797, 17.964], [-7.816, 15.81, 17.803], [-9.761, 17.762, 17.805], [-11.777, 19.59, 17.968], [-13.578, 21.588, 18.016], [-5.033, 12.891, 20.263], [-6.976, 14.795, 20.201], [-8.894, 16.686, 20.139], [-10.782, 18.605, 20.204], [-12.69, 20.549, 20.265], [-7.599, 12.225, 19.927], [-9.537, 14.112, 19.982], [-11.463, 16.04, 19.981], [-13.35, 17.979, 19.928], [-15.27, 19.897, 19.958], [-7.067, 10.841, 22.391], [-8.985, 12.759, 22.391], [-10.903, 14.677, 22.391], [-12.821, 16.595, 22.391], [-14.74, 18.513, 22.391], [-6.428, 13.398, 22.391], [-8.346, 15.316, 22.391], [-10.264, 17.234, 22.391], [-12.182, 19.152, 22.391], [-14.1, 21.07, 22.391], [-5.81, 12.098, 24.607], [-7.728, 14.016, 24.607], [-9.646, 15.934, 24.607], [-11.564, 17.852, 24.607], [-13.482, 19.77, 24.607], [-8.367, 11.459, 24.607], [-10.285, 13.377, 24.607], [-12.203, 15.295, 24.607], [-14.121, 17.213, 24.607], [-16.039, 19.131, 24.607]]}, "structure_relaxed_by_DFT": {"cell_angstrom": [[3.197, 3.197, 0.0], [-9.59, 9.59, 0.0], [0.0, 0.0, 30.107]], "elements": ["Si", "Si", "Si", "Si", "Si", "Si", "Mo", "Mo", "Mo", "Mo", "Mo", "Mo", "Si", "Si", "Si", "Si", "Si", "Si", "Si", "Si", "Si", "Si", "Si", "Si", "Mo", "Mo", "Mo", "Mo", "Mo", "Mo", "Si", "Si", "Si", "Si", "Si", "Si", "Si", "Si", "Si", "Si", "Si", "Si", "Mo", "Mo", "Mo", "Mo", "Mo", "Mo", "Si", "Si", "Si", "Si", "Si", "Si", "Cu", "Cu", "Cu", "Cu", "Cu", "Au", "Au", "Au", "Au", "Au", "Cu", "Cu", "Cu", "Cu", "Cu", "Au", "Au", "Au", "Au", "Au", "Cu", "Cu", "Cu", "Cu", "Cu", "Au", "Au", "Au", "Au", "Au", "Cu", "Cu", "Cu", "Cu", "Cu", "Au", "Au", "Au", "Au", "Au"], "positions_angstrom": [[-4.795, 7.992, 5.5], [-7.992, 7.992, 5.5], [-1.598, 4.795, 5.5], [-4.795, 4.795, 5.5], [1.598, 1.599, 5.5], [-1.598, 1.599, 5.5], [-6.393, 6.394, 6.724], [-6.393, 9.59, 6.724], [-3.197, 3.197, 6.724], [-3.197, 6.394, 6.724], [0.0, 0.0, 6.724], [0.0, 3.197, 6.724], [-4.795, 7.992, 8.0], [-7.992, 7.992, 8.0], [-1.598, 4.795, 8.0], [-4.795, 4.795, 8.0], [1.599, 1.599, 8.0], [-1.598, 1.599, 8.0], [-6.393, 6.394, 9.302], [-6.393, 9.59, 9.302], [-3.196, 3.197, 9.302], [-3.196, 6.394, 9.302], [0.0, 0.0, 9.302], [0.0, 3.197, 9.302], [-4.795, 7.992, 10.603], [-7.992, 7.992, 10.603], [-1.598, 4.795, 10.603], [-4.795, 4.795, 10.603], [1.598, 1.598, 10.603], [-1.598, 1.598, 10.603], [-6.399, 6.392, 11.905], [-6.389, 9.594, 11.91], [-3.201, 3.192, 11.887], [-3.198, 6.397, 11.892], [-0.001, -0.006, 11.905], [0.004, 3.195, 11.891], [-4.813, 7.985, 13.225], [-7.978, 8.005, 13.234], [-1.613, 4.78, 13.183], [-4.795, 4.806, 13.195], [-7.998, 11.17, 13.224], [-1.587, 1.598, 13.194], [-6.399, 6.369, 14.524], [-6.378, 9.606, 14.549], [-3.215, 3.177, 14.458], [-3.182, 6.391, 14.486], [-9.614, 9.584, 14.523], [-0.001, 3.21, 14.485], [-4.807, 7.865, 15.746], [-7.926, 8.057, 15.75], [-1.64, 4.751, 15.706], [-4.693, 4.777, 15.709], [-8.12, 11.177, 15.746], [-1.614, 1.698, 15.709], [-6.487, 11.294, 17.349], [-8.433, 13.042, 17.408], [-10.308, 15.276, 17.575], [-12.534, 17.148, 17.406], [-14.284, 19.089, 17.349], [-5.996, 13.799, 17.954], [-7.782, 15.853, 17.824], [-9.726, 17.8, 17.827], [-11.779, 19.586, 17.953], [-13.553, 21.617, 17.991], [-5.008, 12.912, 20.226], [-6.945, 14.824, 20.18], [-8.861, 16.717, 20.14], [-10.756, 18.635, 20.18], [-12.667, 20.572, 20.226], [-7.582, 12.245, 19.894], [-9.508, 14.15, 19.914], [-11.428, 16.071, 19.917], [-13.334, 17.998, 19.894], [-15.246, 19.923, 19.915], [-7.078, 10.828, 22.325], [-8.996, 12.746, 22.325], [-10.914, 14.664, 22.325], [-12.832, 16.583, 22.325], [-14.75, 18.501, 22.325], [-6.439, 13.386, 22.325], [-8.357, 15.304, 22.325], [-10.275, 17.222, 22.325], [-12.193, 19.14, 22.325], [-14.111, 21.058, 22.325], [-5.82, 12.086, 24.541], [-7.738, 14.004, 24.541], [-9.656, 15.922, 24.541], [-11.574, 17.84, 24.541], [-13.492, 19.758, 24.541], [-8.378, 11.447, 24.541], [-10.296, 13.365, 24.541], [-12.214, 15.283, 24.541], [-14.132, 17.201, 24.541], [-16.05, 19.119, 24.541]]}, "run_times": ["search of a film's placings with PET-MAD (94 atoms): 58 s on 16 vCPUs (Intel Xeon).", "r²SCAN+rVV10 relaxation of a slab, 5 runs (40 to 94 atoms): 52 to 423 s each on 16 vCPUs (AMD EPYC)."]}